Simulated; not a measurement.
{"formula": "AcPtSn2", "space_group": "Cmcm", "property": "electric field gradients and quadrupole couplings", "method": {"name": "r²SCAN", "program": "dft", "known_error": "These runs use's own PAW data, which differ from the ground state's."}, "notes": ["The gradients are for atoms at rest. Vzz is the tensor's principal value of largest size. A site's number counts its element's sites in the structure's order.", "Spin–orbit coupling is left out, which can move the gradients at and beside Pt and Sn. In our tests it moved some heavy elements' by next to nothing, and Bi's in Bi₂Se₃ by over half.", "We haven't compared a gradient at Ac and Pt with measurement, so the known error doesn't cover it."], "caution": "Some of these results are doubtful; see the notes after them.", "values": {"sites": {"Ac": {"Vzz_1e21_V_per_m2": 12.3, "asymmetry": 0.39}, "Pt": {"Vzz_1e21_V_per_m2": -3.0, "asymmetry": 0.4, "Vzz_axis": "along b (towards a neighbouring Sn)"}, "Sn1": {"Vzz_1e21_V_per_m2": 13.7, "asymmetry": 0.03}, "Sn2": {"Vzz_1e21_V_per_m2": -13.7, "asymmetry": 0.08}}}, "structure": {"cell": {"a": 4.667, "b": 19.175, "c": 4.748}, "sites": [["Ac", "4c", 0, 0.1101, 0.25], ["Pt", "4c", 0, 0.3207, 0.25], ["Sn", "4c", 0, 0.4586, 0.25], ["Sn", "4c", 0, 0.7491, 0.25]], "relaxed_in": "r²SCAN", "starting_structure": "a calculated one, made by putting other elements into a structure from the Materials Project or the Crystallography Open Database and relaxing it with the learned potential PET-OMat"}, "ground_state": {"method": "r²SCAN", "program": "dft", "energy_above_hull_meV_per_atom": 0, "magnetic_order": "none"}, "notes_on_the_results": {"notes": ["At Pt, a coarser mesh of k-points changes the gradient by 7%.", "By Löwdin's projections in the DFT code, Pt's d orbitals hold 9.03 electrons, and dxy + dx²−y² − (dxz + dyz)/2 − dz² is −0.05, with z along the axis of Vzz. These counts move charge from anions to cations, so they compare only between sites with like neighbours, and to about 0.03 electron. A positive imbalance makes Vzz more positive, but uneven p orbitals, which aren't counted, often outweigh it.", "The gradient at Pt is what is left of large parts that cancel.", "At Ac, Sn1 and Sn2, a coarser mesh of k-points may change the gradient by up to a quarter, or by 0.04 × 10²¹ V/m² where it is small.", "The remaining notes are on the crystal's structure and ground state.", "Learned potentials relaxed some other structures of this formula and put them higher, and DFT didn't calculate them, so one may still be lower."]}, "run_times": {"this_property": ["r²SCAN single point with electric field gradients (8 atoms, 1,944 k-points): 3.4 min on 4 vCPUs (Intel Xeon).", "r²SCAN single point with electric field gradients on a coarser k-mesh as a check (8 atoms, 1,080 k-points): 62 s on 4 vCPUs (Intel Xeon).", "r²SCAN single point (8 atoms, 540 k-points): 1.9 min on 4 vCPUs (Intel Xeon).", "Together these used 25 vCPU-minutes."]}}